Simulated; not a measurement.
{"property": "how strain changes a hop's barrier", "host": "zinc-blende ZnSe", "formula": "ZnSe", "defect": "an interstitial Cl", "symbol": "Cl_i", "method": "Plane-wave PAW DFT, in a supercell of 256 sites with one k-point away from Γ, Gaussian smearing of 0.01 eV and no symmetry, at 0 K and without vibrations, dispersion or spin–orbit coupling. The starts are the lowest form and the highest saddle of the lowest path for long-range travel that a search with elastic bands had found in r²SCAN, without strain and with an older build. r²SCAN relaxed the atoms to 0.005 eV/Å without strain, and to 0.01 at each strain of the series. The saddle, to twice those forces, came from a minimum-mode search that tested its curvature and order once but not its ends, and was mostly followed by relaxations across that mode and our own Newton steps along it. HSE06 and PBEsol each moved the atoms again, without strain. Each method has its own lattice and elastic constants, and its cutoff's middle is 450 eV in r²SCAN, 390 eV in HSE06 and 390 eV in PBEsol. Each relaxed cell was searched for lower electronic states. A strained one starts from the unstrained structure and magnetic order, so another form may come lower under strain. Dipoles come from the stress less the perfect supercell's, averaged over the defect's own symmetry. Charged formation energies have Kumagai and Oba's correction, with r²SCAN's static permittivity and its slope in the strain. Their dipoles take the band edge's own slope, in place of the program's estimated offset. A barrier is a plain difference of energies.", "known_error": "This kind missed its check against measurements. The main methods missed five measured migration volumes, all small, by 93% of their mean size on average. Only one was in a host with a gap, germanium, where r²SCAN has the right sign but over twice the size. No saddle's anisotropy was checked. A migration volume can depend on the supercell's size, mostly in oxides and Ge. In r²SCAN a larger supercell changed 13 of 77 migration volumes by over 10% and 0.5 Å³, with a median of 19% among those. Ten of them were among the 32 in oxides, and two among the five in Ge.", "definitions": "Strain and stress are positive in tension. The conventional cell's a lies along x and its b in the plane of x and y, and tensors are listed as xx, yy, zz, yz, xz and xy. The elastic dipole is minus the formation energy's slope in the strain, with the atoms' chemical potentials fixed. The relaxation volume is that energy's slope in the pressure, where 1 Å³ is 6.24 meV/GPa. It's the crystal's change of volume at a fixed number of sites. An atom's listed neighbours are only its nearest, and may leave out bonds that are over about a tenth longer. A charged defect's values depend on where its electrons go, and have the Fermi level tied to the valence band's top unless they name the conduction band. Where a strain splits either edge, dipoles and slopes take its mean. The barrier is the saddle's energy over the lowest form's, which needn't lie beside it, and leaves out the defect's formation. The migration dipole is the saddle's less the mean over the lowest form's orientations, and a positive migration volume means that pressure raises the barrier. Under biaxial strain the crystal is a film on the named plane with a free face, and under uniaxial stress a bar along the named direction with free sides, both by linear elasticity. Slopes are for the printed orientation under each equivalent plane or direction. The series takes at each sign the one that lowers the energy most, as if the defect could turn, and does so for the form and the saddle separately, so it gives the easiest copy of this hop, which needn't be enough for long-range travel. The barrier's slopes hold only while a strain splits the lowest form's orientations by less than kT.", "notes": ["This charge needn't be the stable one at a given Fermi level."], "host_crystal": {"space_group": "F-43m", "a_b_c_Å": {"r²SCAN": [5.667, 5.667, 5.667], "HSE06": [5.701, 5.701, 5.701], "PBEsol": [5.634, 5.634, 5.634]}, "volume_per_atom_Å3": {"r²SCAN": 22.74, "HSE06": 23.16, "PBEsol": 22.35}, "bulk_modulus_GPa": {"r²SCAN": 65, "HSE06": 62, "PBEsol": 65}, "elastic_constants_in_r²SCAN_GPa": {"C11": 90, "C12": 53, "C44": 41}, "band_gap_eV": {"r²SCAN": 1.88, "HSE06": 2.34, "PBEsol": 1.24}, "gap_under_pressure_meV_per_GPa": {"r²SCAN": 65.6, "HSE06": 72.1, "PBEsol": 60.9}}, "lowest_form": {"charge": -1, "net_spin_μB": 0, "structure_in_r²SCAN": {"point_group_within_0.04_Å": "-43m", "in_words": "One Cl lies between the sites, with 4 Zn at 2.42 Å.", "nearest_atoms_Å": ["Cl 0.00 0.00 0.00", "Zn -1.40 -1.40 1.40", "Zn 1.40 1.40 1.40", "Zn 1.40 -1.40 -1.40", "Zn -1.40 1.40 -1.40"]}, "Bader_charges_and_volumes_in_r²SCAN": "Cl -0.69 e and 19.3 Å³; the perfect host's Se -0.84 e and 30.9 Å³; the perfect host's Zn +0.84 e and 14.6 Å³", "elastic_dipole_eV": {"r²SCAN": [10.6, 10.6, 10.6, 0.0, 0.0, 0.0], "HSE06": [10.0, 10.0, 10.0, 0.0, 0.0, 0.0], "PBEsol": [9.9, 9.9, 9.9, 0.0, 0.0, 0.0]}, "relaxation_volume_Å3": {"r²SCAN": 26.0, "HSE06": 25.8, "PBEsol": 24.2}, "relaxation_volume_with_the_Fermi_level_at_the_conduction_band_Å3": {"r²SCAN": 15.4, "HSE06": 14.3, "PBEsol": 14.5}}, "saddle": {"charge": -1, "net_spin_μB": 0, "structure_in_r²SCAN": {"point_group_within_0.04_Å": "m", "in_words": "One Cl lies between the sites, with 1 Zn at 2.18 Å. One Se lies between the sites, with 3 Zn at 2.36 to 2.40 Å. A site of Se, which in the perfect crystal has 4 neighbours at a mean 2.45 Å, is empty, with 2 Zn at 2.40 to 2.41 Å, 1 Zn at 2.64 Å and 1 Zn at 3.23 Å from its middle. The host's other largest moves are Zn by 0.79 Å, Se by 0.46 Å, Se by 0.40 Å and Zn by 0.35 Å.", "nearest_atoms_Å": ["Se -0.99 -0.99 0.58", "Cl 0.96 0.96 -0.33", "Zn 1.94 1.94 -2.02", "Zn -1.56 -1.56 -1.64", "Zn 1.29 -1.42 1.20", "Zn -1.42 1.29 1.20", "Se -3.08 -3.08 -0.32", "Se 3.18 3.18 -0.30", "Zn 4.51 4.51 -1.76"]}, "Bader_charges_and_volumes_in_r²SCAN": "Cl -0.71 e and 26.6 Å³; Se -0.80 e and 26.0 Å³", "elastic_dipole_eV": {"r²SCAN": [9.9, 9.9, 9.7, -4.0, -4.0, 8.2], "HSE06": [9.6, 9.6, 9.3, -3.8, -3.8, 7.8], "PBEsol": [8.9, 8.9, 8.7, -3.3, -3.3, 7.5]}, "relaxation_volume_Å3": {"r²SCAN": 24.2, "HSE06": 24.5, "PBEsol": 21.6}, "relaxation_volume_with_the_Fermi_level_at_the_conduction_band_Å3": {"r²SCAN": 13.7, "HSE06": 12.9, "PBEsol": 11.9}}, "hop": {"largest_moves_between_its_ends": "Cl by (-2.8, 2.8, 0.0) Å", "barrier_eV": {"r²SCAN": 0.69, "HSE06": 0.67, "PBEsol": 0.57}, "migration_dipole_eV": {"r²SCAN": [-0.7, -0.7, -0.9, -4.0, -4.0, 8.2], "HSE06": [-0.4, -0.4, -0.8, -3.8, -3.8, 7.8], "PBEsol": [-1.0, -1.0, -1.2, -3.3, -3.3, 7.5]}, "migration_volume_Å3": {"r²SCAN": -1.8, "HSE06": -1.3, "PBEsol": -2.6}, "slopes_of_the_barrier": {"meV_per_%_of_biaxial_strain": {"(0 0 1)": {"r²SCAN": 3, "HSE06": -1, "PBEsol": 5}, "(0 1 0), (1 0 0)": {"r²SCAN": 7, "HSE06": 7, "PBEsol": 10}}, "meV_per_%_of_strain_under_uniaxial_stress": {"[1 1 0]": {"r²SCAN": -79, "HSE06": -79, "PBEsol": -71}, "[1 -1 0]": {"r²SCAN": 82, "HSE06": 78, "PBEsol": 77}, "[1 0 -1], [0 1 -1]": {"r²SCAN": -36, "HSE06": -34, "PBEsol": -28}, "[0 1 1], [1 0 1]": {"r²SCAN": 43, "HSE06": 41, "PBEsol": 38}}}, "classical_rates_with_an_assumed_prefactor_of_1e13_per_s": {"at_400_°C": {"log10_of_hops_per_s": {"r²SCAN": 7.9, "HSE06": 8.0, "PBEsol": 8.7}, "factor_at_1_GPa_of_pressure": {"r²SCAN": 1.2, "HSE06": 1.2, "PBEsol": 1.3}, "range_of_the_methods_in_decades": 0.8}}}, "agreement_of_the_methods": "Each of the defect's volumes and slopes has 3 methods. Of the 10 that aren't close to zero, they agree on every sign, and their range is a median 12% of the largest size.", "series_in_r²SCAN": {"hydrostatic_pressure": {"volume_change_%": [-1.5, 0.0, 1.5], "pressure_GPa": [1.01, 0.0, -0.94], "lowest_form": {"mean_distance_from_Cl_to_its_4_nearest_Zn_Å": [2.411, 2.421, 2.431]}, "saddle": {"mean_distance_from_Cl_to_its_1_nearest_Zn_Å": [2.18, 2.181, 2.182]}, "barrier_eV": [0.673, 0.686, 0.695]}, "biaxial_strain_on_(0 0 1)_unless_another_is_named": {"strain_%": [-2.0, -1.0, 0.0, 1.0, 2.0], "stress_GPa": [-1.73, -0.84, 0.0, 0.78, 1.52], "volume_change_per_unit_strain": 0.83, "lowest_form": {"mean_distance_from_Cl_to_its_4_nearest_Zn_Å": [2.411, 2.416, 2.421, 2.426, 2.432]}, "saddle": {"plane": ["(0 1 0)", "(0 1 0)", null, "(0 0 1)", "(0 0 1)"], "mean_distance_from_Cl_to_its_1_nearest_Zn_Å": [2.182, 2.181, 2.181, 2.18, 2.179]}, "barrier_eV": [0.631, 0.669, 0.686, 0.683, 0.668]}, "uniaxial_stress_along_[1 1 0]_unless_another_is_named": {"strain_%": [-1.0, 0.0, 1.0], "stress_GPa": [-0.83, 0.0, 0.8], "volume_change_per_unit_strain": 0.42, "lowest_form": {"mean_distance_from_Cl_to_its_4_nearest_Zn_Å": [2.418, 2.421, 2.424]}, "saddle": {"direction": ["[1 -1 0]", null, "[1 1 0]"], "mean_distance_from_Cl_to_its_1_nearest_Zn_Å": [2.184, 2.181, 2.184]}, "barrier_eV": [0.602, 0.686, 0.609]}}, "run_times": ["r²SCAN relaxation and search for lower states of the perfect supercell, in the DFT code (256 atoms): 343 s on 32 vCPUs (Intel Xeon).", "r²SCAN relaxation and search for lower states, in the DFT code (257 atoms): 590 s on 32 vCPUs (AMD EPYC 9755).", "r²SCAN relaxations and searches for lower states under strain of the perfect supercell, in the DFT code, 5 runs (256 atoms): 743 to 1,732 s each on 32 vCPUs (AMD EPYC 9755, Intel Xeon 6975P-C).", "r²SCAN relaxations and searches for lower states under strain, in the DFT code (257 atoms): 4,437 s on 32 vCPUs (AMD EPYC 9755).", "r²SCAN saddle search and search for lower states, in the DFT code (257 atoms): 3,121 s on 32 vCPUs (AMD EPYC 9755).", "r²SCAN saddle searches and searches for lower states under strain, in the DFT code (257 atoms): 5,700 s on 32 vCPUs (AMD EPYC 9755).", "HSE06 relaxation and search for lower states of the perfect supercell, in the DFT code (256 atoms): 89 s on one H100.", "HSE06 relaxation and search for lower states, in the DFT code (257 atoms): 101 s on one H100.", "HSE06 saddle search and search for lower states, in the DFT code (257 atoms): 101 s on one H100.", "PBEsol relaxation and search for lower states of the perfect supercell, in the DFT code (256 atoms): 365 s on 32 vCPUs (AMD EPYC 9755).", "PBEsol relaxation and search for lower states, in the DFT code (257 atoms): 446 s on 32 vCPUs (AMD EPYC 9755).", "PBEsol saddle search and search for lower states, in the DFT code (257 atoms): 513 s on 32 vCPUs (AMD EPYC 9755)."]}